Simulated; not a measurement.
{"film": "amorphous In–Zn oxide (In:Zn = 1:1)", "defect": "one added H", "series": "Added H atoms in amorphous In–Zn oxide (In:Zn = 1:1), from site to site", "method": "Plane-wave PAW DFT in our DFT code, at the one k-point (¼, ¼, ¼) and at the film's own fixed lattice. r²SCAN found the structures, with the middle of a smooth cutoff at 330 eV in the searches and then at 540 eV. HSE06, DD-PBE0 and HISS are single points at those structures, at 510 eV. DD-PBE0 has 1/ε∞ = 0.248 of exact exchange, by the film's calculated ε∞, and HISS is a double range-separated hybrid. An even number of electrons was relaxed without spin, and then tested for a lower magnetic state in r²SCAN, but in the hybrids only at saddles with a narrow gap. \"HSE06, relaxed\" is no single point, but has each structure converged again in HSE06. At each charge DFT relaxed starting structures about the site, and for a full shell that stayed there a learned potential proposed more. The lowest form at the site was taken, which needn't be the lowest in the cell. Where hops were searched, it then settled, step by step, into any lower minimum that it reaches with its electrons kept, either over less than 0.2 eV or, if that minimum is no hop away, by a way no higher than its lowest hop. Values are for the settled form unless they say otherwise. H was searched throughout one sphere, of radius 3.5 Å about an O, so its forms lie at different places. At +1 it's a hydroxyl. At −1 it was searched as H⁻ on metal, and separately as a hydroxyl beside two electrons that metals trap within 4.2 Å of the H, and a level takes the lower of those in each method unless it says otherwise. That second search mostly began by drawing two metals together as the O between them made way. It had no learned potential, hops or settling, so how fast its form arises is unknown, and charge 0 wasn't started from it. A hop moves an O or H by over 1.5 Å to another site, or changes what an H is bonded to. It keeps any trapped electrons at every minimum and saddle on its way, and in r²SCAN has a barrier back of at least 0.15 eV. Its barrier is r²SCAN's highest saddle over the start, with no zero-point energy or correction for images. Where it has several, those within 0.1 eV of that one were tested too, and some lower ones, as where its prefactor is large. Its rate adds the waiting time over any of them that lengthens the wait by a quarter or more in some method. An untested one may still be the slowest. A rate is along that one way, and counts no time in any minimum but the start. A hop's end may fall further. A single hop may be undone, so these aren't the activation energies of diffusion. Climbing-image nudged elastic bands (NEBs) ran towards the likeliest neighbouring minima. A saddle was sought at each hump, and any that converged was relaxed down both sides, until saddles, or NEBs with no hump, joined the two ends, or a few rounds had run. The lowest hops found are given, with each sort of end in turn. Rates are from harmonic transition-state theory with quantum modes and no thermal expansion, times Skodje and Truhlar's tunnelling factor for a parabolic barrier. A prefactor is one saddle's rate divided by exp(−barrier/kT), so it includes the zero-point energy, which the barrier leaves out. Every method's rate has r²SCAN's prefactor, in which any other mode within 15 cm⁻¹ of zero counts as 15. The modes are the whole cell's, at the lower cutoff. Structures and charges are r²SCAN's. In, Ga and Zn count as bonded to O within 2.65, 2.35 and 2.5 Å, and to H within 2.45, 2.2 and 2.25. A bond to O is broken or made if it passes that by 0.15 Å on both sides. Coordinates are in Å from the O, the vacant site, the H or the middle of two H.", "film's_making": "The film is modelled by 7 cubic, periodic and stoichiometric cells of 162 atoms, with no surface and no hydrogen of their own. A learned potential cooled each from a melt, at 10 K/ps from 1,900 to 700 K, at no pressure. 5 more of this film's cells were dropped for beginning to crystallise. r²SCAN relaxed the cells to zero pressure, though a cube keeps a shear stress of about 1 GPa, and aged them: it put a vacancy (neutral, and +2) or a proton at each O, or a hydride beside each metal atom, relaxed, undid that and relaxed again, and kept any form that was over 0.04 eV lower with no O–O or metal–metal bond. A wider search can still find lower ones. A sputtered or ALD film isn't made so, and its structure may differ.", "known_errors": "At 34 sites r²SCAN's search was repeated with twice the effort and another seed. Of their 50 lowest barriers, 37 stayed within 0.05 eV. The rest moved by a median of 24%, and three several-fold, mostly as the defect began in another form. At the full cutoff and with opposite finite differences, 12 hops' r²SCAN prefactors moved by 0.08 of a decade (root mean square; 20%), but the harmonic approximation itself wasn't tested. Converged again in cells eight times as large, in r²SCAN at the lower cutoff, 61 barriers moved by 0.10 eV (root mean square; 12% of their mean), and most where the defect rearranges the film widely. Nine more had saddles whose filled level lay over r²SCAN's conduction edge or within 0.3 eV of it, and at least four of those ionised. Even with their electrons kept at the defect, the nine fell by 25% on average (17% in HSE06 at those structures), and two by over 75%. At the same structures, 31 r²SCAN barriers differed in VASP by 0.05 eV (root mean square; 6%). Against the RPA at the same structures, 36 barriers of defects with H were on average 12% lower in r²SCAN, and 7 to 8% in HSE06 and DD-PBE0, while HISS's scattered by 12%. For 24 of bare vacancies, the root mean square difference was 5% in HSE06 and DD-PBE0, 10% in r²SCAN and 14% in HISS. ", "lab_check": "We found no measurement of single hops in a film, or of H⁻'s, so only H⁺'s long-range diffusion was tested. For H⁺ in crystalline In₂O₃, HSE06's diffusivity at 450 °C was 6 times the measured one, within our bar of 30 times, but its activation energy was 44% (0.21 eV) too high, which misses our bar of 25%. In amorphous InGaZnO₄, HSE06's diffusivity (a geometric mean of eight cells) was off from four measured ones by a factor of 12 (from the logarithms' root mean square), within the bar of 30, being about 12 times too low at 100 °C and 19 times too high at 400. Its activation energy was 54% (0.44 eV) over the slope through those four, which misses the bar of 25%, and the other methods' were 46 to 68% over. The search was widened after the first comparison, in which HSE06 had a factor of 14 and 61%. The four are from one study, by way of a later paper's figure, of films rich in H whose ratio we took to be 1:1:1, and don't lie on one line: deuterium's slope up to 200 °C is 0.89 eV, and H's from 300 °C is 1.29. In crystalline ZnO, where we set no bar as measured slopes disagree, HSE06's diffusivity at 300 °C was about 85 times two measured ones, which traps may lower. Models of films' anneals and transistors' drift that were built on like calculations have missed their tests against measurements.", "cell": {"atoms": "In36 Zn36 O90", "side_Å": 12.82, "film's_density_g/cm³": 6.32}, "site": "cell 1, site 97, an O that was chosen at random, apart from its cell's others", "charges": [{"charge": "+1", "start": {"hydrogen_is": "a hydroxyl", "hydrogen": [{"nearest_O_Å": 0.97, "next_O_Å": 2.42, "between_those_O_Å": 2.8, "nearest_O's_metals": "In at 2.15 Å (6 O), In at 2.16 Å (5 O), In at 2.64 Å (6 O)", "Bader_charge_e": 0.58}]}, "search": "16 relaxations at neighbouring places, 42 NEBs and 43 saddles", "hops": [{"hop": "the proton moves to another O", "saddles_on_the_way": 1, "H_moves_Å": [1.11], "film's_change": {"furthest_move": "O by 0.65 Å", "move_over_0.5_Å": "1 O", "bonds_broken": "2 In–O", "bonds_made": "1 In–O"}, "saddle": {"its_unstable_mode_moves_most": "H", "hydrogen": [{"nearest_O_Å": 1.227, "next_O_Å": 1.24, "between_those_O_Å": 2.38, "nearest_O's_metals": "In at 2.15 Å (6 O), In at 2.17 Å (6 O), In at 2.24 Å (5 O)", "Bader_charge_e": 0.61}], "atoms_within_3.5_Å_of_the_moving_H_xyz": "H 0.00 0.00 0.00; O -0.38 1.13 0.29; O -0.20 -1.07 -0.59; In -2.09 -0.06 -0.54; In 0.96 2.42 -0.83; O 1.96 0.79 -1.79; In -0.44 1.35 2.43; In 1.61 -1.24 -2.14; O -1.82 -0.23 2.47; O 1.30 -0.01 2.80; In -0.20 -3.18 -0.21; O 2.47 2.14 0.70", "imaginary_wavenumber_cm⁻¹": 1093}, "end": {"hydrogen_is": "a hydroxyl", "hydrogen": [{"nearest_O_Å": 0.993, "next_O_Å": 1.78, "between_those_O_Å": 2.58, "nearest_O's_metals": "In at 2.19 Å (6 O), In at 2.21 Å (6 O), In at 2.33 Å (5 O)", "Bader_charge_e": 0.61}]}, "end_over_the_start_eV": {"r²SCAN": 0.27, "HSE06": 0.28, "DD-PBE0": 0.28, "HISS": 0.28}, "barrier_eV": {"r²SCAN": 0.47, "HSE06": 0.5, "DD-PBE0": 0.5, "HISS": 0.57, "HSE06, relaxed": 0.51}, "barrier's_range_across_methods": {"eV": 0.1, "percent_of_their_mean": 20}, "repeats": [{"method": "r²SCAN in VASP 6.6.1, with its usual PAW potentials (In_d, Ga_d, Zn, O and H), at 600 eV and at the same k-point and structures. Where a filled level lies within 0.5 eV of the conduction edge, the lower of a singlet and a triplet is taken. A charged cell's PBEsol start warns of BRMIX, as it begins from neutral atoms.", "barrier_eV": 0.44}], "zero-point_change_eV": -0.11, "rates": {"100 °C": {"prefactor_THz": 300.0, "log10_of_the_rate_per_second": {"r²SCAN": 8.1, "HSE06": 7.7, "DD-PBE0": 7.7, "HISS": 6.8, "HSE06, relaxed": 7.5}, "range_in_decades": 1.4, "H's_rate_over_D's": 4.4}, "250 °C": {"prefactor_THz": 85.0, "log10_of_the_rate_per_second": {"r²SCAN": 9.4, "HSE06": 9.1, "DD-PBE0": 9.1, "HISS": 8.4, "HSE06, relaxed": 9.0}, "range_in_decades": 1.0, "H's_rate_over_D's": 3.0}, "400 °C": {"prefactor_THz": 44.0, "log10_of_the_rate_per_second": {"r²SCAN": 10.1, "HSE06": 9.9, "DD-PBE0": 9.9, "HISS": 9.4, "HSE06, relaxed": 9.8}, "range_in_decades": 0.8, "H's_rate_over_D's": 2.4}}, "notes": ["At the end, relaxing in HSE06 led to another structure, with a move of 0.8 Å, so that has no value."]}, {"hop": "the proton moves to another O", "saddles_on_the_way": 4, "at_the_highest": "a rearrangement on the way", "H_moves_Å": [2.95], "film's_change": {"furthest_move": "O by 0.95 Å", "move_over_0.5_Å": "2 O, 1 In and 2 Zn", "bonds_broken": "5 In–O and 2 Zn–O", "bonds_made": "4 In–O and 2 Zn–O"}, "saddle": {"its_unstable_mode_moves_most": "O", "hydrogen": [{"nearest_O_Å": 0.998, "next_O_Å": 1.65, "between_those_O_Å": 2.65, "nearest_O's_metals": "Zn at 2.00 Å (4 O), Zn at 2.01 Å (4 O), In at 2.55 Å (5 O)", "Bader_charge_e": 0.59}], "moving_O's_metals": "In at 2.13 Å (5 O), In at 2.13 Å (5 O)", "atoms_within_3.5_Å_of_the_moving_O_xyz": "O 0.00 0.00 0.00; In 1.79 -0.02 -1.15; In -0.36 1.67 1.28; O 0.46 -1.29 -2.19; In -0.42 -2.56 -0.67; In 1.37 -1.26 1.95; In -1.53 -0.20 -2.31; O 1.19 0.81 2.44; O -2.03 -2.07 0.57; Zn -1.96 -0.92 2.18; O 2.89 -1.23 0.30; O -2.17 0.98 2.16; O 0.92 -3.02 0.92; O -1.51 1.86 -2.33; O 3.00 1.46 -0.26; O -1.19 3.18 0.12", "imaginary_wavenumber_cm⁻¹": 106}, "end": {"hydrogen_is": "a hydroxyl", "hydrogen": [{"nearest_O_Å": 0.989, "next_O_Å": 1.75, "between_those_O_Å": 2.74, "nearest_O's_metals": "Zn at 2.01 Å (4 O), Zn at 2.01 Å (4 O), In at 2.42 Å (5 O)", "Bader_charge_e": 0.59}]}, "end_over_the_start_eV": {"r²SCAN": 0.5, "HSE06": 0.49, "DD-PBE0": 0.5, "HISS": 0.39, "HSE06, relaxed": 0.49}, "barrier_eV": {"r²SCAN": 0.66, "HSE06": 0.7, "DD-PBE0": 0.7, "HISS": 0.67, "HSE06, relaxed": 0.71}, "barrier's_range_across_methods": {"eV": 0.05, "percent_of_their_mean": 7}, "zero-point_change_eV": 0.02, "rates": {"100 °C": {"prefactor_THz": 1.8, "log10_of_the_rate_per_second": {"r²SCAN": 3.4, "HSE06": 2.8, "DD-PBE0": 2.7, "HISS": 3.2, "HSE06, relaxed": 2.7}, "range_in_decades": 0.7, "H's_rate_over_D's": 1.1}, "250 °C": {"prefactor_THz": 1.8, "log10_of_the_rate_per_second": {"r²SCAN": 5.9, "HSE06": 5.5, "DD-PBE0": 5.5, "HISS": 5.8, "HSE06, relaxed": 5.4}, "range_in_decades": 0.5, "H's_rate_over_D's": 1.1}, "400 °C": {"prefactor_THz": 1.8, "log10_of_the_rate_per_second": {"r²SCAN": 7.3, "HSE06": 7.0, "DD-PBE0": 7.0, "HISS": 7.2, "HSE06, relaxed": 6.9}, "range_in_decades": 0.4, "H's_rate_over_D's": 1.1}}}, {"hop": "the proton moves to another O", "saddles_on_the_way": 2, "H_moves_Å": [1.2], "film's_change": {"furthest_move": "Zn by 0.84 Å", "move_over_0.5_Å": "2 Zn and 2 O", "bonds_broken": "3 In–O and 3 Zn–O", "bonds_made": "3 In–O and 1 Zn–O"}, "saddle": {"its_unstable_mode_moves_most": "H", "hydrogen": [{"nearest_O_Å": 1.244, "next_O_Å": 1.28, "between_those_O_Å": 2.52, "nearest_O's_metals": "Zn at 1.98 Å (4 O), In at 2.18 Å (5 O), In at 2.23 Å (6 O)", "Bader_charge_e": 0.61}], "atoms_within_3.5_Å_of_the_moving_H_xyz": "H 0.00 0.00 0.00; O 0.49 0.41 1.07; O -0.57 -0.44 -1.06; Zn 0.99 -1.29 1.95; O 0.95 -2.51 0.41; O -1.38 2.28 -0.52; In -0.99 2.00 1.57; In -2.44 0.58 -1.27; In -0.69 -2.59 -1.02; O -2.37 0.39 1.70; In 2.52 1.22 1.01; In 1.05 -0.58 -2.90; O 3.16 -0.60 0.04; O 1.33 1.46 -2.60; O 1.84 2.81 -0.14; In 0.31 3.07 -1.62", "imaginary_wavenumber_cm⁻¹": 1183}, "end": {"hydrogen_is": "a hydroxyl", "hydrogen": [{"nearest_O_Å": 0.984, "next_O_Å": 2.15, "between_those_O_Å": 3.11, "nearest_O's_metals": "Zn at 2.00 Å (4 O), In at 2.25 Å (6 O), In at 2.29 Å (6 O)", "Bader_charge_e": 0.61}]}, "end_over_the_start_eV": {"r²SCAN": 0.41, "HSE06": 0.44, "DD-PBE0": 0.45, "HISS": 0.38, "HSE06, relaxed": 0.45}, "barrier_eV": {"r²SCAN": 0.74, "HSE06": 0.88, "DD-PBE0": 0.89, "HISS": 1.03, "HSE06, relaxed": 0.9}, "barrier's_range_across_methods": {"eV": 0.29, "percent_of_their_mean": 33}, "zero-point_change_eV": -0.15, "rates": {"100 °C": {"prefactor_THz": 2100.0, "log10_of_the_rate_per_second": {"r²SCAN": 5.3, "HSE06": 3.4, "DD-PBE0": 3.4, "HISS": 1.4, "HSE06, relaxed": 3.2}, "range_in_decades": 3.9, "H's_rate_over_D's": 6.3}, "250 °C": {"prefactor_THz": 400.0, "log10_of_the_rate_per_second": {"r²SCAN": 7.5, "HSE06": 6.1, "DD-PBE0": 6.1, "HISS": 4.7, "HSE06, relaxed": 6.0}, "range_in_decades": 2.8, "H's_rate_over_D's": 3.5}, "400 °C": {"prefactor_THz": 180.0, "log10_of_the_rate_per_second": {"r²SCAN": 8.7, "HSE06": 7.6, "DD-PBE0": 7.6, "HISS": 6.5, "HSE06, relaxed": 7.5}, "range_in_decades": 2.2, "H's_rate_over_D's": 2.7}}}]}, {"charge": "−1", "start": {"hydrogen_is": "H on metal", "hydrogen": [{"nearest_O_Å": 2.621, "its_metals": "Zn at 1.63 Å (3 O), Zn at 1.82 Å (4 O)", "Bader_charge_e": -0.44}]}, "search": "22 relaxations at neighbouring places, 11 NEBs and 21 saddles", "ionising": "It can give electrons to the conduction band, as it becomes a hydroxyl. In r²SCAN the lowest such way found has its top 1.23 eV over the start. That is only an upper bound, and has no rate, since the band lies well over its true edge at this k-point.", "hops": [{"hop": "H moves among the metals", "saddles_on_the_way": 1, "H_moves_Å": [1.98], "film's_change": {"furthest_move": "O by 1.41 Å", "move_over_0.5_Å": "3 O and 2 Zn", "bonds_broken": "3 In–O and 3 Zn–O", "bonds_made": "2 In–O and 3 Zn–O"}, "saddle": {"its_unstable_mode_moves_most": "H", "hydrogen": [{"nearest_O_Å": 2.382, "its_metals": "Zn at 1.66 Å (4 O), In at 2.23 Å (5 O)", "Bader_charge_e": -0.45}], "atoms_within_3.5_Å_of_the_moving_H_xyz": "H 0.00 0.00 0.00; Zn 0.00 1.55 0.60; In -1.27 -1.05 1.50; O -0.30 -2.36 -0.06; O -0.76 0.88 2.34; O 1.70 1.87 -0.73; In 0.21 -1.74 -1.99; Zn -1.44 1.18 -2.07; O -1.82 2.11 -0.28; O 0.03 0.12 -2.90; O -2.95 -0.46 0.38", "imaginary_wavenumber_cm⁻¹": 130}, "end": {"hydrogen_is": "H on metal", "hydrogen": [{"nearest_O_Å": 2.466, "its_metals": "Zn at 1.77 Å (4 O), In at 2.00 Å (5 O)", "Bader_charge_e": -0.46}]}, "end_over_the_start_eV": {"r²SCAN": 0.45, "HSE06": 0.58, "DD-PBE0": 0.58, "HISS": 0.72}, "barrier_eV": {"r²SCAN": 0.62, "HSE06": 0.78, "DD-PBE0": 0.79, "HISS": 0.94, "HSE06, relaxed": 0.77}, "barrier's_range_across_methods": {"eV": 0.32, "percent_of_their_mean": 40}, "repeats": [{"method": "r²SCAN in VASP 6.6.1, with its usual PAW potentials (In_d, Ga_d, Zn, O and H), at 600 eV and at the same k-point and structures. Where a filled level lies within 0.5 eV of the conduction edge, the lower of a singlet and a triplet is taken. A charged cell's PBEsol start warns of BRMIX, as it begins from neutral atoms.", "barrier_eV": 0.62}], "zero-point_change_eV": -0.07, "rates": {"100 °C": {"prefactor_THz": 230.0, "log10_of_the_rate_per_second": {"r²SCAN": 5.9, "HSE06": 3.8, "DD-PBE0": 3.8, "HISS": 1.7, "HSE06, relaxed": 4.0}, "range_in_decades": 4.3, "H's_rate_over_D's": 1.3}, "250 °C": {"prefactor_THz": 170.0, "log10_of_the_rate_per_second": {"r²SCAN": 8.2, "HSE06": 6.7, "DD-PBE0": 6.7, "HISS": 5.2, "HSE06, relaxed": 6.8}, "range_in_decades": 3.0, "H's_rate_over_D's": 1.2}, "400 °C": {"prefactor_THz": 150.0, "log10_of_the_rate_per_second": {"r²SCAN": 9.5, "HSE06": 8.3, "DD-PBE0": 8.3, "HISS": 7.1, "HSE06, relaxed": 8.4}, "range_in_decades": 2.4, "H's_rate_over_D's": 1.1}}, "notes": ["At the end, relaxing in HSE06 led to another structure, with a move of 1.2 Å, so that has no value."]}]}], "note_on_the_runs": "A run of rough relaxations has up to four, with the time of all and the steps of the longest.", "run_times": ["rough r²SCAN relaxations of a search, in our DFT code, 10 runs (163 atoms): 119 to 546 s each on 8 vCPUs (AMD EPYC).", "rough r²SCAN bands, with their saddles and descents, in our DFT code, 53 runs (163 atoms): 106 to 2,265 s each on 8 vCPUs (AMD EPYC, Intel Xeon).", "r²SCAN saddle search and single point, in our DFT code, 5 runs (163 atoms): 273 to 673 s each on 8 vCPUs (AMD EPYC).", "single points in HSE06, DD-PBE0, HISS, with the search for lower states, in our DFT code, 8 runs (163 atoms): 35 to 43 s each on one H200.", "HSE06 saddle search and single point, in our DFT code, 4 runs (163 atoms): 27 to 38 s each on one H200.", "r²SCAN relaxation and single point, in our DFT code, 4 runs (163 atoms): 207 to 259 s each on 8 vCPUs (AMD EPYC).", "HSE06 relaxation and single point, in our DFT code, 4 runs (163 atoms): 21 to 23 s each on one H200.", "the whole cell's rough r²SCAN force constants, by finite differences, in our DFT code, 6 runs (163 atoms): 150 to 164 s each on one H200."]}